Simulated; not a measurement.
{"formula": "NiO2", "space_group": "P-3m1", "property": "point defect", "of": {"defect": "interstitial O"}, "method": {"name": "r²SCAN+rVV10 supercell at one k-point, searched from several starting structures in PBEsol, corrected for its size, and set against HSE06's band edges", "program": "VASP 6.6.1, with our DFT code for the band edges and the permittivity, and pydefect 0.10.1 for the correction", "known_error": "This sort of defect wasn't checked systematically, but donors' levels deeper than 0.1 eV were 0.4 eV from measured ones on average, and anion vacancies' 0.6 eV; formation energies were 0.5 eV off for Schottky and Frenkel pairs, nearly all in halides, and a like calculation of neutral oxygen vacancies was 0.8 eV off."}, "notes": ["Charges from 0 to −2 were calculated, in a supercell of 72 atoms whose images lie 9.6 Å apart. There, at one mean-value k-point, away from Γ, VASP relaxed twelve defect structures with PBEsol, and then, with r²SCAN+rVV10, the best at each charge that the defect held. A relaxation stops, often at its first step in the second functional, once it is predicted to gain under 4 meV more in the first or 8 meV in the second, and that gain is counted. One that runs out of steps may have up to 50 meV left. The size correction (after Kumagai and Oba) uses a static permittivity of 4.5 to 17.9 by axis.", "Only the nearest neighbours are listed, so longer bonds may be left out. The host's Ni may turn high-spin beside a defect, which wasn't sought, so lower states may have been missed. In such a compound of Ni, HSE06's gap may be too wide as well as too narrow, and the levels' depths err with it. The edges' error also passes into the formation energies of charged states, and of those with a shallow or localised carrier.", "The remaining notes are on the crystal's structure and ground state.", "The gap in r²SCAN+rVV10 is typically 20 to 30% too narrow, by our tests."], "caution": "Some of these results are doubtful; see the notes after them.", "structure": {"cell": {"a": 2.772, "c": 4.335}, "sites": [["Ni", "1a", 0, 0, 0], ["O", "2d", "1/3", "2/3", 0.2168]], "relaxed_in": "r²SCAN+rVV10", "starting_structure": "a calculated one from the Materials Project"}, "values": {"host_band_gap_eV": 2.48, "stable_charges": [0], "further_charges_may_be_stable": true, "transition_levels": [], "formation_energy_with_fermi_level_at_valence_band_top_eV": {"0": 1.64}, "formation_energy_with_fermi_level_in_mid_gap_eV": 1.64, "growth_for_these_energies": {"chemical_potentials_from_elements_at_0_K_eV": {"O": 0.0}, "in_equilibrium_with": ["the phases into which the crystal would decompose, in its place", "solid Ni₂O₃ (structure by analogy)"]}}, "ground_state": {"method": "r²SCAN+rVV10", "program": "our DFT code", "energy_above_hull_meV_per_atom": 19, "magnetic_order": "none"}, "notes_on_the_results": {"notes": ["Aligned by the mean electrostatic potential, HSE06's valence-band top lies 0.80 eV below r²SCAN+rVV10's, and its conduction-band bottom 0.49 eV above r²SCAN+rVV10's, whose gap is 1.19 eV with the supercell's settings. Unless it is said below, a deep level stays put while those edges move, so its depth changes by that edge's shift.", "The defect is neutral at every Fermi level, with no level in the gap. It isn't clear whether one of its orbitals shifts with a band edge from r²SCAN to HSE06, which leaves its acceptor level (between 2.18 and 2.48 eV above the valence-band top) unsettled.", "At a charge of 0, it has 1 O at 1.32 Å.", "By these energies the crystal can't form from O₂ at 1000 K and 1 bar (−1.10 eV for O), so, of the growths that its competing phases allow, the one that needs the least of that gas is taken, whether or not it is the best. These energies put the crystal 8 meV per atom above its competing phases of other formulas, which is within the functional's error, so it is taken as level with them, which narrows the chemical potentials' range or fixes them.", "No run was made at a positive charge, since the search stops where PBEsol shows no level of the defect's own for more holes, so such a state isn't ruled out.", "These numbers aren't settled, and are only for information. With the Fermi level at the valence-band top, the formation energy came out at 4.31 eV at a charge of −1 and 8.62 eV at −2."]}, "run_times": {"this_property": ["Our DFT code, r²SCAN single point, 2 runs (3 atoms): 4 s (384 k-points) and 4 s (1,521 k-points) on 4 vCPUs (AMD EPYC).", "Our DFT code, r²SCAN single point with band energies, 3 runs (3 atoms): from 4 s (384 k-points, bands at 256 k-points) to 4 s (756 k-points, bands at 4 k-points) on 4 vCPUs (AMD EPYC), summing to 12 s.", "Our DFT code, HSE06 single point with band energies (3 atoms, 600 k-points, bands at 5 k-points): 29 s on 16 vCPUs (AMD EPYC).", "Our DFT code, r²SCAN DFPT Γ-point phonons, permittivity and Born charges with their ground state (3 atoms, 847 k-points, further k-points of its own for the field's response): 17 s on 4 vCPUs (AMD EPYC).", "pydefect, finite-size charge corrections, 8 runs: 2 to 3 s each on 4 vCPUs (AMD EPYC), summing to 17 s.", "Its runs, timed or not, include those on the perfect crystal, and any on an element, but not those behind its hull of competing phases."]}}